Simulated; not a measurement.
{"formula": "Mn2Co", "space_group": "Pnma", "property": "altermagnetism and spin splitting", "method": {"name": "r²SCAN", "program": "The DFT code and BoltzTraP2 26.3.1", "known_error": "Its classing of a given order agreed with a second analysis for all 137 antiferromagnets in our tests, and r²SCAN overstated the largest splitting by 40% in the one metal that we set against photoemission (Yang et al., arXiv:2405.12575)."}, "notes": ["These values belong to the calculated collinear order, which may well not be the real one, and another order would have others.", "The remaining notes are on the crystal's structure and ground state.", "r²SCAN puts the magnetic metals Cr, Fe and Co too low in energy beside many of their compounds, so one that has been made can seem unstable, most of all where that element is among its competing phases.", "r²SCAN can give a metal moments that are too large, or that the real one lacks, and can choose the wrong order.", "r²SCAN's large moments on Mn made several metals' volumes over 5% too large in our tests."], "caution": "The crystal's structure or ground state is in some doubt; see the notes after the results.", "structure": {"cell": {"a": 5.076, "b": 4.133, "c": 7.263}, "sites": [["Mn", "4c", 0.014, 0.25, 0.2478], ["Mn", "4c", 0.1848, 0.25, 0.5808], ["Co", "4c", 0.172, 0.25, 0.9205]], "relaxed_in": "r²SCAN", "starting_structure": "a calculated one from the Alexandria database"}, "values": {"is_altermagnet": true, "largest_spin_moment_within_a_sphere_μB": 3.43, "wave_type": "d", "mean_splitting_in_the_top_1_eV_of_filled_states_eV": 0.054, "mean_splitting_in_the_bottom_1_eV_of_empty_states_eV": 0.062, "largest_splitting_in_those_filled_states_eV": 0.27, "largest_spin_polarisation_of_a_current_percent": 20, "is_clearly_below_other_sorts_of_order": null, "best_other_order_less_best_altermagnet_meV_per_magnetic_atom": 59}, "ground_state": {"method": "r²SCAN", "program": "dft", "energy_above_hull_meV_per_atom": 152, "magnetic_order": "antiferromagnetic"}, "notes_on_the_results": {"notes": ["In the calculated order, spins are opposed in 1/4 of the Co–Mn2 pairs at 2.48 Å and in none of the Co–Mn1 pairs at 2.51 Å. An element's sites are numbered as they come in the structure. The real crystal's pattern can be another.", "It is an altermagnet, of d-wave type. No translation or inversion takes one spin's atoms to the other's, but a twofold screw rotation does. So the two spins' bands are split, with a sign that changes across two surfaces through Γ. Of the orders that were searched, the best that isn't an altermagnet lies 59 meV per Mn or Co atom higher. An order that alternates from cell to cell is no altermagnet. For each of the 7 distinct ways to double the cell, the one that is most like this order was also run, with no atom moved from this order's own relaxed structure. The lowest of those, which alternates across the (100) planes, lies 77 meV per Mn or Co atom higher. The energy that is given for the best other order counts the lowest of the doubled cells too.", "The splittings leave out spin–orbit coupling, and are between each band and the same band of the other spin at its k-point. A mean splitting is over a mesh of 1,009 k-points that is skewed to keep off the planes where symmetry allows no splitting. The largest splitting found in the top 1 eV of the filled states is 0.27 eV, between −0.45 and −0.18 eV from the Fermi level, at a point near k = (0.37, 0.38, 0.3). Bands are paired in order of energy, which understates a splitting where they cross. By BoltzTraP2, at 300 K and with one relaxation time for both spins, a current is polarised by up to 20%, one way roughly along [3 0 2] and the other way roughly along [3 0 −2]. Here k is in the reciprocal axes of the conventional cell.", "The remaining notes are on the crystal's structure and ground state.", "The crystal's relaxation moved far from the starting structure.", "The crystal lies 152 meV per atom above another structure of this formula, one from our own calculations in space group I4/mmm."]}, "run_times": {"this_property": ["r²SCAN single point with band energies (12 atoms, 560 k-points, bands at 504 k-points, spin-polarised): 69 s on 16 vCPUs (Intel Xeon).", "BoltzTraP2, band interpolation and Boltzmann transport for one spin (12 atoms, 7 bands, 371 irreducible k-points): 3 s on 16 vCPUs (AMD EPYC).", "r²SCAN single point, 8 runs (spin-polarised): from 22 s (12 atoms, 288 k-points) to 4.3 min (24 atoms, 144 k-points) on 16 vCPUs, summing to 11 min.", "Together these used 3.1 vCPU-hours."]}}